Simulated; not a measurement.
{"formula": "Li2Ti2Ni2GaAl", "space_group": "P-4m2", "property": "relaxed structure and formation energy", "method": {"name": "r²SCAN", "program": "dft", "known_error": "On alloys and other crystals with few anions or none in our tests, it missed measured formation enthalpies by 0.05 eV per atom and volumes by 1.5% on average. Its competing phases and elements may have used any of our builds. Put on one zero, their energies agreed within 0.13 meV per atom in nine of ten, but about one magnetic run in fifty ended in another state."}, "notes": ["A learned potential took the relaxation's first steps, and DFT finished it. No distortion of lower symmetry was looked for, except any that an order of spins or orbitals brings, so the crystal may be unstable against one.", "The hull is built from a list of measured and predicted phases of these elements, in the same method. Most of those were relaxed by a learned potential and then loosely by DFT, which in a few left the potential's cell as it was.", "In our tests the cohesive energies of 22 transition metals missed by 0.4 eV per atom on average, and a compound carries its elements' errors in proportion.", "A label such as Ti1 counts that element's sites, in the structure's order.", "Our list of phases has no other structure of this formula, so none was compared.", "In an intermetallic compound, boride, carbide or silicide of a transition metal, the gap in r²SCAN can be too wide as well as too narrow."], "values": {"formation_energy_eV_per_atom": -0.491, "energy_above_hull_meV_per_atom": 0, "cohesive_energy_eV_per_atom": 4.02, "band_gap_eV": 0.92, "gap_is_direct": false, "least_direct_gap_eV": 1.18, "density_g_per_cm3": 5.3, "volume_Å3_per_atom": 12.67, "magnetic_order": "none", "dimensions_of_bonding": 3, "is_polar": false, "nearest_neighbours_Å": {"Li–Ga": 2.53, "Li–Ti": 2.53, "Ni–Al": 2.54, "Ti–Ni": 2.54}, "neighbours": {"Li": "4 Ti (2 at 2.53 and 2 at 2.56 Å), 2 Ga at 2.53 Å, 2 Al at 2.56 Å and 6 Ni (1 at 2.93, 4 at 2.94 and 1 at 2.95 Å)", "Ti1": "4 Li at 2.53 Å, 4 Ni at 2.55 Å, 4 Ga at 2.94 Å and 2 Al at 2.94 Å", "Ti2": "4 Ni at 2.54 Å, 4 Li at 2.56 Å, 4 Al at 2.94 Å and 2 Ga at 2.94 Å", "Ni": "4 Ti (2 at 2.54 and 2 at 2.55 Å), 2 Al at 2.54 Å, 2 Ga at 2.55 Å and 6 Li (1 at 2.93, 4 at 2.94 and 1 at 2.95 Å)", "Ga": "4 Li at 2.53 Å, 4 Ni at 2.55 Å and 6 Ti at 2.94 Å", "Al": "4 Ni at 2.54 Å, 4 Li at 2.56 Å and 6 Ti at 2.94 Å"}, "lowest_mixture_of_other_formulas": [{"formula": "LiTiNiAl", "space_group": "F-43m", "share_of_atoms": 0.5, "formation_energy_eV_per_atom": -0.479, "structure_is_from": "OQMD"}, {"formula": "LiTiNiGa", "space_group": "F-43m", "share_of_atoms": 0.5, "formation_energy_eV_per_atom": -0.505, "structure_is_from": "OQMD"}], "energy_above_that_mixture_meV_per_atom": 0}, "structure": {"cell": {"a": 4.153, "c": 5.878}, "sites": [["Li", "2g", 0, 0.5, 0.2452], ["Ti", "1a", 0, 0, 0], ["Ti", "1c", 0.5, 0.5, 0.5], ["Ni", "2g", 0, 0.5, 0.7475], ["Ga", "1b", 0.5, 0.5, 0], ["Al", "1d", 0, 0, 0.5]], "relaxed_in": "r²SCAN", "before_relaxation": {"source": "a calculated one from the Open Quantum Materials Database", "space_group": "P-4m2", "cell": {"a": 4.172, "c": 5.903}, "sites": [["Li", "2g", 0, 0.5, 0.2466], ["Ti", "1a", 0, 0, 0], ["Ti", "1c", 0.5, 0.5, 0.5], ["Ni", "2g", 0, 0.5, 0.7466], ["Ga", "1b", 0.5, 0.5, 0], ["Al", "1d", 0, 0, 0.5]]}}, "notes_on_the_results": {"notes": ["The formation energy is relative to bcc Li, ω-Ti (lower in r²SCAN than its usual form), ferromagnetic fcc Ni, α-Ga and fcc Al.", "No moments survive from a start with parallel spins.", "The band gap is indirect, from a point near k = (0.36, 0, 0) to M. The least direct gap lies at a point near k = (0.09, 0.09, 0.25). Here k is in the reciprocal axes of the conventional cell."]}, "run_times": {"relaxation_and_ground_state": ["The learned potential PET-OMat, first guess at the structure, which DFT may not use (8 atoms): 7 s on 4 vCPUs (Intel Xeon).", "r²SCAN single point, 3 runs (8 atoms): from 13 s (512 k-points) to 17 s (96 k-points, spin-polarised) on 4 vCPUs (Intel Xeon), summing to 45 s.", "r²SCAN relaxation (8 atoms, 245 k-points, 5 steps): 22 s on 4 vCPUs (Intel Xeon).", "r²SCAN single point with band energies, 3 runs (8 atoms, 216 k-points): from 14 s (bands at 11 k-points) to 26 s (bands at 140 k-points) on 4 vCPUs (Intel Xeon), summing to 58 s.", "Together these used 8.8 vCPU-minutes."]}}